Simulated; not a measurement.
{"formula": "RbGe3As3", "space_group": "Pnma", "property": "point defect", "of": {"defect": "Te on As's site", "site": ["As", "4c", 0.1156, 0.25, 0.4164]}, "method": {"name": "HSE06 supercell at one k-point, with the atoms held where r²SCAN+rVV10 left them after a search in PBEsol, and corrected for its size", "program": "VASP 6.6.1, with our DFT code for the band gap and the permittivities, and pydefect 0.10.1 for the correction"}, "notes": ["Charges from +1 to −1 were calculated, in a supercell of 84 atoms whose images lie 10.0 Å apart. There, at one mean-value k-point, away from Γ, VASP relaxed 14 defect structures with PBEsol, and then, with r²SCAN+rVV10, the best at each charge that the defect held. A relaxation stops, often at its first step in the second functional, once it is predicted to gain under 4 meV more in the first or 8 meV in the second, and that gain is counted. One that runs out of steps may have up to 50 meV left. The size correction (after Kumagai and Oba) uses a static permittivity of 9.3 to 14.5 by axis. Of three sites it is on the one that is lowest at a charge of +1, by 0.37 and 0.45 eV in PBEsol. Its other charges were started only there, and on another site its levels may differ.", "Only the nearest neighbours are listed, so longer bonds may be left out."], "caution": "The crystal's structure or ground state is in some doubt; see the notes after the results.", "values": {"host_band_gap_eV": 1.22, "stable_charges": [1, -1], "transition_levels": [{"charges": "+1/-1", "above_valence_band_eV": 0.95, "below_conduction_band_eV": 0.27}]}, "structure": {"cell": {"a": 9.999, "b": 3.823, "c": 19.118}, "sites": [["Rb", "4c", 0.2265, 0.25, 0.0424], ["Ge", "4c", 0.0181, 0.25, 0.6336], ["Ge", "4c", 0.311, 0.25, 0.342], ["Ge", "4c", 0.4117, 0.25, 0.7446], ["As", "4c", 0.0409, 0.25, 0.8663], ["As", "4c", 0.1156, 0.25, 0.4164], ["As", "4c", 0.2406, 0.25, 0.2209]], "relaxed_in": "r²SCAN+rVV10", "starting_structure": "a calculated one from the Materials Project"}, "ground_state": {"method": "r²SCAN+rVV10", "program": "our DFT code", "energy_above_hull_meV_per_atom": 0, "magnetic_order": "none"}, "notes_on_the_results": {"notes": ["VASP then ran HSE06 on three of the defect's structures and on the perfect cell, with the atoms held. Those are the states that were stable in r²SCAN or might become so, and the hybrid hasn't tested any other charge. The valence-band top is the perfect cell's highest level, moved by r²SCAN's step from its k-point to the true top, and the gap of 1.2 eV is HSE06's by our DFT code.", "As the Fermi level rises through the gap, the defect's charge goes from +1 to −1. (+1/−1) lies 0.95 eV above the valence-band top and 0.27 eV below the conduction-band bottom. It takes more than one electron at once (negative U), and there the charge 0 lies 0.12 eV higher.", "Counting from the valence-band top, the study from r²SCAN+rVV10's energies, in the same gap, has (+1/−1) at 0.85 eV.", "At a charge of +1, it has 3 Ge at 2.64 to 2.77 Å, where As had 3 Ge at 2.42 to 2.52 Å. At a charge of −1, it has 3 Ge at 2.69 to 3.21 Å, where As had 3 Ge at 2.42 to 2.52 Å, and lies 0.9 Å off the site.", "The remaining notes are on the crystal's structure and ground state.", "At its size, the gap in r²SCAN+rVV10 is typically 20 to 40% too narrow, by our tests, and can be under half the real one."], "on_the_method": {"known_error": "Twenty donors' levels were 0.13 eV from measured ones on average, but the eight deeper than 0.1 eV were 0.3 off and the worst 1.2."}}, "run_times": {"this_property": ["Our DFT code, r²SCAN single point (28 atoms, 12 k-points): 31 s on 4 vCPUs (Intel Xeon Platinum 8488C).", "Our DFT code, r²SCAN single point (28 atoms, 72 k-points): 12 s on 16 vCPUs (AMD EPYC).", "Our DFT code, r²SCAN single point with band energies, 2 runs (28 atoms): 16 s (32 k-points, bands at 4 k-points) and 25 s (12 k-points, bands at 46 k-points) on 16 vCPUs (AMD EPYC).", "Our DFT code, r²SCAN single point with band energies, 2 runs (28 atoms, 12 k-points): 27 s (bands at 15 k-points) and 34 s (bands at 7 k-points) on 4 vCPUs (Intel Xeon 6975P-C).", "Our DFT code, HSE06 single point with band energies (28 atoms, 18 k-points, bands at 4 k-points): 6.1 min on 32 vCPUs (AMD EPYC).", "Our DFT code, r²SCAN DFPT Γ-point phonons, permittivity and Born charges with their ground state (28 atoms, 32 k-points, 216-point k-mesh for the density and further k-points of its own for the field's response): 5.0 min on 32 vCPUs (AMD EPYC).", "pydefect, finite-size charge corrections, 15 runs: 2 to 4 s each on 4 vCPUs (AMD EPYC), summing to 44 s.", "Its runs, timed or not, include those on the perfect crystal, and the semilocal search for the defect's structures."]}}